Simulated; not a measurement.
{"formula": "Ti2Rh5As", "space_group": "Pbam", "property": "relaxed structure and formation energy", "method": {"name": "r²SCAN", "program": "dft", "known_error": "On alloys and other crystals with few anions or none in our tests, it missed measured formation enthalpies by 0.05 eV per atom and volumes by 1.5% on average. Its competing phases and elements may have used any of our builds. Put on one zero, their energies agreed within 0.13 meV per atom in nine of ten, but about one magnetic run in fifty ended in another state."}, "notes": ["A learned potential took the relaxation's first steps, and DFT finished it. No distortion of lower symmetry was looked for, except any that an order of spins or orbitals brings, so the crystal may be unstable against one.", "The hull is built from a list of measured and predicted phases of these elements, in the same method. Most of those were relaxed by a learned potential and then loosely by DFT, which in a few left the potential's cell as it was.", "In our tests the cohesive energies of 22 transition metals missed by 0.4 eV per atom on average, and a compound carries its elements' errors in proportion.", "The states at the Fermi level are averaged over about 0.1 eV.", "A label such as Rh1 counts that element's sites, in the structure's order.", "The formation energy is relative to ω-Ti (lower in r²SCAN than its usual form), fcc Rh and black As (not its usual form).", "Our list of phases has no other structure of this formula, so none was compared."], "structure": {"cell": {"a": 5.423, "b": 10.526, "c": 3.934}, "sites": [["Ti", "4g", 0.1707, 0.1438, 0], ["Rh", "2b", 0, 0, 0.5], ["Rh", "4g", 0.1914, 0.3924, 0], ["Rh", "4h", 0.0723, 0.7418, 0.5], ["As", "2d", 0, 0.5, 0.5]], "relaxed_in": "r²SCAN", "before_relaxation": {"source": "a calculated one from the Alexandria database", "space_group": "Pbam", "cell": {"a": 5.464, "b": 10.606, "c": 3.974}, "sites": [["Ti", "4g", 0.1695, 0.1441, 0], ["Rh", "2b", 0, 0, 0.5], ["Rh", "4g", 0.1909, 0.3924, 0], ["Rh", "4h", 0.0729, 0.7419, 0.5], ["As", "2d", 0, 0.5, 0.5]]}}, "values": {"formation_energy_eV_per_atom": -0.81, "energy_above_hull_meV_per_atom": 0, "cohesive_energy_eV_per_atom": 5.74, "band_gap_eV": 0.0, "states_at_fermi_level_per_eV_per_atom": 0.11, "unenhanced_sommerfeld_coefficient_mJ_per_K2_per_mol_of_atoms": 0.25, "density_g_per_cm3": 10.13, "volume_Å3_per_atom": 14.03, "magnetic_order": "none", "dimensions_of_bonding": 3, "is_polar": false, "nearest_neighbours_Å": {"Rh–As": 2.5, "Ti–Rh": 2.62}, "neighbours": {"Ti": "10 Rh at 2.62 to 2.85 Å and 2 As at 3.06 Å", "Rh1": "4 Ti at 2.65 Å, 2 As at 2.71 Å and 6 Rh (2 at 2.75 and 4 at 2.82 Å)", "Rh2": "2 As at 2.50 Å, 4 Ti at 2.62 to 2.85 Å and 7 Rh at 2.81 to 3.07 Å", "Rh3": "1 As at 2.58 Å, 4 Ti (2 at 2.62 and 2 at 2.66 Å) and 7 Rh at 2.72 to 2.83 Å", "As": "8 Rh (4 at 2.50, 2 at 2.58 and 2 at 2.71 Å) and 4 Ti at 3.06 Å [distorted AsRh₈Ti₄ cuboctahedron]"}, "shortest_distances_of_other_pairs_Å": {"Ti–Ti": 3.51}, "lowest_mixture_of_other_formulas": [{"formula": "TiRh3", "space_group": "Pm-3m", "share_of_atoms": 0.625, "formation_energy_eV_per_atom": -0.671, "structure_is_from": "the Materials Project"}, {"formula": "TiRhAs", "space_group": "F-43m", "share_of_atoms": 0.281, "formation_energy_eV_per_atom": -1.013, "structure_is_from": "OQMD"}, {"formula": "Rh2As", "space_group": "Fm-3m", "share_of_atoms": 0.094, "formation_energy_eV_per_atom": -0.525, "structure_is_from": "the Materials Project"}], "energy_above_that_mixture_meV_per_atom": -56}, "notes_on_the_results": {"notes": ["The TiRhAs in the mixture lies 53 meV per atom below a measured form, which is in space group Pnma (COD 1008991).", "The relaxed crystal is itself among the listed phases, one from Alexandria.", "No lower state came from starting with parallel spins.", "It has no gap, as the valence and conduction bands overlap, by at least 0.21 eV."]}, "run_times": {"relaxation_and_ground_state": ["The learned potential PET-MAD, first guess at the structure, which DFT may not use (16 atoms): 12 s on 4 vCPUs (AMD EPYC).", "r²SCAN single point, 2 runs (16 atoms): 18 s (140 k-points, light settings) and 26 s (48 k-points, spin-polarised) on 4 vCPUs (AMD EPYC).", "r²SCAN single point, 3 runs (16 atoms): from 8 s (140 k-points, spin-polarised, light settings) to 18 s (420 k-points) on 16 vCPUs (AMD EPYC), summing to 37 s.", "r²SCAN relaxation (16 atoms, 180 k-points, 6 steps): 15 s on 16 vCPUs (AMD EPYC).", "r²SCAN single point with band energies, 2 runs (16 atoms, 192 k-points): 16 s (bands at 202 k-points) and 33 s (bands at 592 k-points) on 16 vCPUs (AMD EPYC).", "r²SCAN single point with band energies, 2 runs (16 atoms, 192 k-points): 20 s (bands at 17 k-points) and 41 s (bands at 21 k-points) on 4 vCPUs (AMD EPYC).", "Together these used 35 vCPU-minutes."]}}